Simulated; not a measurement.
{"formula": "Y3RuSi3", "space_group": "C2/m", "property": "electric field gradients and quadrupole couplings", "method": {"name": "r²SCAN", "program": "dft", "known_error": "In our tests on 74 crystals, none a known magnet or with a U, 83 quadrupole couplings lay typically 10% from the measured ones, but small ones can be far off, and in four salts with nearly degenerate d orbitals Fe's Mössbauer splittings were mostly 1.6 to 3 times too large."}, "notes": ["The gradients are for atoms at rest. Vzz is the tensor's principal value of largest size. A coupling is the size of eQVzz/h, for the isotope's tabulated quadrupole moment Q (Stone, IAEA, INDC(NDS)-0833, 2021). A site's number counts its element's sites in the structure's order.", "The gradients are those of the magnetic state, whose order, uneven filling of the orbitals or slight distortion can give a site a gradient or an asymmetry that the structure's symmetry forbids. Where it makes a site's atoms differ, the largest is given. An NQR line leaves out the hyperfine field of that order, which would split it."], "caution": "Some of these results are doubtful; see the notes after them.", "structure": {"cell": {"a": 10.62, "b": 4.224, "c": 13.585, "beta": 111}, "sites": [["Y", "4i", 0.0213, 0, 0.3761], ["Y", "4i", 0.103, 0, 0.9209], ["Y", "4i", 0.2452, 0, 0.2279], ["Ru", "4i", 0.2525, 0, 0.5857], ["Si", "4i", 0.3601, 0, 0.4571], ["Si", "4i", 0.3901, 0, 0.9251], ["Si", "4i", 0.4475, 0, 0.7614]], "relaxed_in": "r²SCAN", "starting_structure": "a calculated one from the Alexandria database"}, "values": {"sites": {"Y1": {"Vzz_1e21_V_per_m2": -4.08, "asymmetry": 0.31}, "Y2": {"Vzz_1e21_V_per_m2": -2.77, "asymmetry": 0.44}, "Y3": {"Vzz_1e21_V_per_m2": -2.2, "asymmetry": 0.92}, "Ru": {"Vzz_1e21_V_per_m2": -3.9, "asymmetry": 0.9, "Vzz_axis": "at 63° to its shortest bond (to Si)", "isotope": "101Ru", "quadrupole_coupling_size_MHz": 43.3, "highest_NQR_line_MHz": 11.7}, "Si1": {"Vzz_1e21_V_per_m2": 3.16, "asymmetry": 0.9}, "Si2": {"Vzz_1e21_V_per_m2": -2.56, "asymmetry": 0.42}, "Si3": {"Vzz_1e21_V_per_m2": 2.99, "asymmetry": 0.38}}}, "ground_state": {"method": "r²SCAN", "program": "dft", "energy_above_hull_meV_per_atom": 0, "magnetic_order": "ferromagnetic", "kind_of_order_is_decided_in_this_method": false}, "notes_on_the_results": {"notes": ["By Löwdin's projections, Ru's d orbitals hold 7.51 electrons, and dxy + dx²−y² − (dxz + dyz)/2 − dz² is −0.11, with z along the axis of Vzz. These counts move charge from anions to cations, so they compare only between sites with like neighbours, and to about 0.03 electron. A positive imbalance makes Vzz more positive, but uneven p orbitals, which aren't counted, often outweigh it.", "At Y1, Y2, Y3, Si1, Si2 and Si3, a coarser mesh of k-points may change the gradient by up to a quarter, or by 0.04 × 10²¹ V/m² where it is small.", "Where the asymmetry is near 1, Vzz's sign and axis say little.", "The remaining notes are on the crystal's structure and ground state.", "Learned potentials relaxed some other structures of this formula and put them higher, and DFT didn't calculate them, so one may still be lower.", "The magnetic order is undecided, since the lowest states are too close to rank with confidence. DFT often gives a metal weak moments that the real one lacks, so this one's may not be real."]}, "run_times": {"this_property": ["r²SCAN single point with electric field gradients, 2 runs (14 atoms, spin-polarised): 82 s (400 k-points) and 2.2 min (735 k-points) on 16 vCPUs (AMD EPYC).", "r²SCAN single point (14 atoms, 400 k-points, spin-polarised): 95 s on 16 vCPUs (AMD EPYC).", "Together these used 83 vCPU-minutes."]}}